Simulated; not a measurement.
{"material": "amorphous SiO₂/largely crystalline HfO₂ with an oxide layer of 75% Pa and 25% V", "family": "dipole layers between amorphous silica and largely crystalline hafnia", "design": {"dopant": "V", "codopant": "Pa", "share": 75}, "added_cations_1e14_per_cm2": {"Pa": 5.44, "V": 1.81}, "method": "Learned potentials made this structure. NEP89 quenched the two films, and PET-MAD relaxed them, and then, with every mass set to 25 u, melted the middle of the stack at 5000 K, held it at 3200 K for 4.5 ps, cooled it to 1400 K in 9 ps and then to 100 K, and relaxed it. r²SCAN at 500 eV (PAW, Γ point, dipole correction) then relaxed it for up to 12 steps, towards 0.12 eV/Å. Atoms tagged 0 stayed where the potentials put them, and those tagged 2 moved as one body. The undoped stacks' and crystalline oxides' values were calculated beforehand in the DFT code, with the same PAW files. A threshold shift is the vacuum step of a blank, which is the same stack with a layer of HfO₂, less this stack's.", "check_against_measurements": "This method missed its check: for six elements, differences between mean shifts were 0.32 V off, where 0.25 was allowed and predicting no change gives 0.44. That supports a large change's direction, and not its size. The other quantities are unchecked. No measured shift was compared for Pa. No measured shift was compared for V.", "limits": "There is no silicon channel, gate metal or fixed charge, and the layer was put at the interface by hand. The potentials have no explicit long-range electrostatics. PET-MAD's energies favour large dipoles more than r²SCAN's do, so it probably exaggerates differences between layers. The slab's free faces can set its gap. The melt's height is fixed by an assumed volume for each oxide, which the added thickness mostly repeats.", "note": "This is one small glass. Its step scatters from glass to glass by 0.6 to 1.2 V, depending on the layer, so only the mean of many is a prediction. A state's shares are as the DFT code divides it among the atoms, and another division would give other shares.", "zero_of_the_shifts": "The blank only adds HfO₂ to HfO₂, which should shift nothing, yet its vacuum step lies 0.26 ± 0.05 V from that of the stack with no layer, for an unknown cause. So the zero of these shifts is unsure by about that much, and those from the blank were mostly more negative than the measured ones.", "threshold_shift_of_all_cells_V": {"mean": -0.267, "standard_error": 0.06, "cells": 127, "mean_from_the_stack_with_no_layer": -0.001}, "r2SCAN": {"vacuum_step_hafnia_less_silica_eV": -1.972, "slab_gap_eV": 2.226, "highest_filled_state_shares": {"O": 0.91, "Si": 0.01, "Hf": 0.01, "Pa": 0.06, "V": 0.0}, "lowest_empty_state_shares": {"O": 0.26, "Si": 0.0, "Hf": 0.03, "Pa": 0.02, "V": 0.69}, "threshold_shift_V": 0.147, "largest_force_left_eV_per_angstrom": 0.117, "dopants": {"Pa": {"effective_coordination_number": 5.1, "oxygen_bond_angstrom": 2.163, "share_of_its_oxygens_on_Si": 0.22, "share_of_its_oxygens_on_Hf": 0.59}, "V": {"effective_coordination_number": 3.81, "oxygen_bond_angstrom": 1.733, "share_of_its_oxygens_on_Si": 0.11, "share_of_its_oxygens_on_Hf": 0.67}}, "Si_O_Si_bridges": 43, "oxygens_on_one_Si": 10, "O_O_bonds": 0}, "structure_from_the_learned_potentials": {"cell_angstrom": [10.5, 10.5, 30.0], "elements": "O Si O O O O O O Si Si O O O Si O O O Si O O Si O O O Si Si O Si Si Si Si O O O O O O Si Si O Si O Si O O O O O Si Si O O O Si O O O Si O O Si O Si O O Si Si O O O O O Hf O O O Hf O O O O O O O O O Hf O Hf O O O O O O O Hf O O O O O Hf O Hf O O O Hf O Hf Hf Hf O O O Hf O Hf Hf O O O Hf Hf O Hf O Hf O O Hf O O O Hf O Hf Hf Hf O Hf O O O O O O O Pa O V O O O O O Pa O O Pa O Pa O Pa O V Pa O O O O", "tags": "1100001100011111010100011011000110001000100101011100010010010101011010002121112222112222121221221112211112122222121211112112212221221111121221111111111111111111111111111111", "positions_angstrom": [[7.459, 9.961, 17.499], [2.647, 1.24, 9.444], [7.84, 9.416, 5.767], [8.157, 5.403, 7.556], [1.144, 0.239, 6.014], [3.814, 4.537, 5.754], [6.961, 7.398, 13.96], [6.538, 1.015, 9.988], [5.002, 1.686, 6.289], [2.759, 5.348, 6.717], [5.724, 2.92, 5.543], [9.536, 5.98, 14.931], [1.428, 7.57, 19.14], [4.776, 0.471, 14.161], [1.284, 4.6, 10.808], [3.582, 4.522, 11.831], [7.448, 3.324, 9.065], [10.238, 4.186, 10.875], [1.737, 1.59, 8.136], [6.957, 1.027, 19.852], [8.158, 5.497, 5.929], [0.932, 2.723, 5.816], [3.029, 6.828, 6.135], [9.328, 5.048, 9.864], [9.675, 9.359, 11.884], [9.995, 9.21, 8.819], [9.935, 8.668, 10.374], [2.422, 3.544, 11.25], [6.322, 9.556, 6.333], [4.019, 7.942, 6.751], [8.679, 4.283, 8.606], [5.236, 5.786, 10.15], [0.393, 3.688, 15.961], [1.177, 5.092, 6.616], [6.14, 9.698, 7.951], [0.122, 8.522, 5.771], [7.823, 2.63, 11.784], [4.744, 5.787, 8.613], [5.435, 4.437, 5.998], [9.903, 0.354, 8.869], [8.666, 3.26, 13.06], [5.652, 0.36, 5.673], [0.051, 3.935, 6.394], [5.645, 5.009, 12.899], [9.838, 3.474, 7.788], [5.577, 3.327, 10.794], [8.956, 8.503, 7.807], [3.985, 0.314, 9.26], [10.451, 1.044, 10.262], [6.926, 2.548, 10.43], [4.578, 7.365, 8.188], [5.369, 8.294, 5.919], [9.338, 4.465, 5.44], [7.172, 8.958, 13.567], [8.583, 6.984, 5.528], [2.973, 9.179, 6.66], [10.232, 2.638, 10.34], [1.333, 9.26, 6.617], [5.412, 1.902, 7.834], [3.044, 2.683, 10.049], [9.041, 8.372, 6.185], [4.872, 1.978, 13.546], [1.845, 1.586, 6.516], [8.134, 8.992, 12.274], [5.596, 4.886, 7.56], [5.157, 4.752, 11.402], [5.549, 0.547, 8.784], [3.397, 1.702, 6.106], [9.674, 0.444, 11.523], [3.217, 5.222, 8.3], [0.969, 8.95, 8.174], [6.674, 5.241, 5.299], [6.397, 7.705, 24.274], [6.411, 9.393, 20.916], [10.353, 5.966, 24.648], [9.088, 7.846, 19.114], [2.775, 5.945, 19.118], [2.412, 2.677, 17.916], [2.295, 9.462, 24.695], [5.1, 9.454, 24.644], [2.614, 4.207, 22.871], [10.394, 4.218, 22.685], [4.462, 2.47, 20.922], [2.129, 4.626, 14.21], [2.296, 5.956, 24.689], [7.869, 0.708, 22.884], [6.395, 0.705, 24.271], [7.541, 9.459, 24.701], [5.324, 4.336, 20.532], [10.4, 0.709, 22.688], [3.136, 2.667, 15.384], [10.346, 2.47, 24.639], [2.619, 0.707, 22.88], [5.168, 4.346, 15.571], [5.15, 7.699, 22.686], [7.872, 7.712, 22.89], [5.171, 0.601, 20.581], [1.43, 0.523, 18.95], [8.03, 9.722, 14.767], [5.143, 4.204, 22.678], [2.289, 2.461, 24.69], [9.217, 2.484, 21.065], [8.085, 2.452, 18.973], [9.235, 9.459, 21.078], [1.101, 2.725, 14.265], [10.402, 7.723, 22.695], [7.64, 5.362, 17.368], [7.866, 4.213, 22.878], [3.734, 5.956, 23.161], [7.537, 2.458, 24.69], [8.984, 5.962, 23.174], [1.146, 4.211, 24.268], [5.249, 7.752, 20.544], [5.149, 0.701, 22.683], [3.838, 9.457, 20.967], [5.099, 5.95, 24.64], [10.466, 7.685, 20.555], [1.254, 5.246, 20.385], [2.513, 9.344, 19.195], [7.822, 6.144, 19.268], [5.094, 2.457, 24.637], [4.459, 0.016, 18.71], [9.032, 2.202, 17.18], [1.152, 7.712, 24.278], [1.146, 0.711, 24.273], [3.914, 5.981, 20.996], [3.735, 9.458, 23.167], [7.542, 5.955, 24.699], [8.979, 2.462, 23.165], [6.584, 7.873, 18.916], [10.351, 9.47, 24.659], [3.73, 2.458, 23.16], [9.353, 0.654, 19.133], [9.223, 6.0, 20.93], [1.203, 9.39, 20.826], [4.134, 3.827, 13.932], [9.992, 3.712, 19.075], [6.392, 4.206, 24.266], [0.17, 0.635, 20.617], [8.988, 9.462, 23.179], [2.62, 7.71, 22.883], [7.869, 9.576, 19.512], [1.03, 1.079, 15.471], [6.217, 2.531, 17.824], [0.222, 9.134, 13.11], [9.756, 2.275, 13.713], [7.189, 4.085, 19.76], [7.779, 3.947, 14.219], [10.297, 9.304, 16.44], [5.014, 9.114, 17.083], [8.168, 7.666, 16.412], [0.203, 3.862, 20.684], [1.927, 7.517, 14.896], [3.288, 10.282, 14.048], [9.65, 4.397, 12.358], [2.173, 5.539, 17.27], [2.04, 2.599, 12.494], [4.439, 2.776, 17.025], [5.061, 0.535, 15.803], [3.954, 7.698, 18.916], [0.519, 2.091, 17.497], [6.426, 6.141, 20.747], [0.907, 5.793, 15.646], [1.236, 2.555, 20.78], [7.306, 5.741, 15.314], [5.336, 7.532, 16.124], [8.576, 9.233, 16.32], [1.51, 9.505, 14.95], [2.769, 9.329, 16.998], [1.526, 0.597, 10.414], [4.312, 4.558, 18.821], [5.833, 9.889, 13.483]]}, "structure_after_r2SCAN": {"cell_angstrom": [10.5, 10.5, 30.0], "elements": "O Si O O O O O O Si Si O O O Si O O O Si O O Si O O O Si Si O Si Si Si Si O O O O O O Si Si O Si O Si O O O O O Si Si O O O Si O O O Si O O Si O Si O O Si Si O O O O O Hf O O O Hf O O O O O O O O O Hf O Hf O O O O O O O Hf O O O O O Hf O Hf O O O Hf O Hf Hf Hf O O O Hf O Hf Hf O O O Hf Hf O Hf O Hf O O Hf O O O Hf O Hf Hf Hf O Hf O O O O O O O Pa O V O O O O O Pa O O Pa O Pa O Pa O V Pa O O O O", "tags": "1100001100011111010100011011000110001000100101011100010010010101011010002121112222112222121221221112211112122222121211112112212221221111121221111111111111111111111111111111", "positions_angstrom": [[7.068, 9.568, 17.398], [2.651, 1.234, 9.428], [7.84, 9.416, 5.767], [8.157, 5.403, 7.556], [1.144, 0.239, 6.014], [3.814, 4.537, 5.754], [6.98, 7.208, 13.809], [6.517, 0.986, 9.966], [5.002, 1.686, 6.289], [2.759, 5.348, 6.717], [5.724, 2.92, 5.543], [9.258, 5.591, 15.043], [1.077, 7.057, 19.046], [4.603, 0.079, 14.017], [1.266, 4.572, 10.88], [3.589, 4.494, 11.82], [7.448, 3.324, 9.065], [10.22, 4.143, 10.893], [1.737, 1.59, 8.136], [6.616, 0.567, 19.761], [8.158, 5.497, 5.929], [0.932, 2.723, 5.816], [3.029, 6.828, 6.135], [9.335, 5.021, 9.877], [9.571, 9.267, 11.799], [9.995, 9.21, 8.819], [9.908, 8.596, 10.327], [2.44, 3.522, 11.202], [6.322, 9.556, 6.333], [4.019, 7.942, 6.751], [8.679, 4.283, 8.606], [5.244, 5.767, 10.158], [0.288, 3.198, 15.841], [1.177, 5.092, 6.616], [6.14, 9.698, 7.951], [0.122, 8.522, 5.771], [7.84, 2.507, 11.699], [4.744, 5.787, 8.613], [5.435, 4.437, 5.998], [9.903, 0.354, 8.869], [8.631, 3.103, 13.0], [5.652, 0.36, 5.673], [0.051, 3.935, 6.394], [5.626, 4.919, 12.947], [9.838, 3.474, 7.788], [5.584, 3.307, 10.829], [8.956, 8.503, 7.807], [3.975, 0.301, 9.246], [10.462, 1.009, 10.265], [6.908, 2.512, 10.388], [4.578, 7.365, 8.188], [5.369, 8.294, 5.919], [9.338, 4.465, 5.44], [7.067, 8.774, 13.421], [8.583, 6.984, 5.528], [2.973, 9.179, 6.66], [10.255, 2.601, 10.359], [1.333, 9.26, 6.617], [5.412, 1.902, 7.834], [3.055, 2.706, 9.973], [9.041, 8.372, 6.185], [4.823, 1.6, 13.457], [1.845, 1.586, 6.516], [8.019, 8.924, 12.129], [5.596, 4.886, 7.56], [5.169, 4.744, 11.418], [5.532, 0.533, 8.765], [3.397, 1.702, 6.106], [9.679, 0.354, 11.498], [3.217, 5.222, 8.3], [0.969, 8.95, 8.174], [6.674, 5.241, 5.299], [6.009, 7.201, 24.142], [6.049, 8.916, 20.82], [9.965, 5.462, 24.516], [8.731, 7.405, 18.969], [2.42, 5.455, 19.034], [2.153, 2.064, 17.644], [1.907, 8.958, 24.563], [4.712, 8.95, 24.512], [2.226, 3.703, 22.739], [10.006, 3.714, 22.553], [4.127, 1.987, 20.783], [2.001, 4.335, 14.157], [1.908, 5.452, 24.557], [7.482, 0.204, 22.752], [6.008, 0.201, 24.139], [7.154, 8.954, 24.569], [5.025, 3.846, 20.42], [10.012, 0.205, 22.556], [3.051, 2.297, 15.151], [9.958, 1.965, 24.507], [2.231, 0.203, 22.748], [4.992, 3.988, 15.472], [4.762, 7.195, 22.554], [7.484, 7.208, 22.758], [4.826, 0.119, 20.455], [1.099, 0.051, 18.854], [7.818, 9.616, 14.644], [4.755, 3.7, 22.546], [1.902, 1.957, 24.558], [8.874, 2.0, 20.931], [7.72, 1.946, 18.763], [8.866, 8.971, 20.953], [1.11, 2.379, 14.131], [10.014, 7.219, 22.563], [7.315, 5.148, 17.198], [7.478, 3.709, 22.746], [3.346, 5.452, 23.029], [7.149, 1.954, 24.558], [8.596, 5.458, 23.042], [0.758, 3.706, 24.136], [4.88, 7.28, 20.423], [4.761, 0.197, 22.551], [3.464, 8.96, 20.85], [4.711, 5.446, 24.508], [10.08, 7.216, 20.426], [0.896, 4.633, 20.212], [2.174, 8.858, 19.074], [7.462, 5.714, 19.133], [4.707, 1.953, 24.505], [4.131, -0.527, 18.622], [8.682, 1.66, 16.967], [0.764, 7.208, 24.146], [0.758, 0.207, 24.141], [3.562, 5.466, 20.869], [3.347, 8.954, 23.035], [7.154, 5.451, 24.567], [8.591, 1.958, 23.033], [6.21, 7.453, 18.79], [9.964, 8.966, 24.527], [3.342, 1.954, 23.028], [8.995, 0.154, 18.989], [8.866, 5.536, 20.77], [0.842, 8.897, 20.694], [4.079, 3.447, 13.772], [9.767, 2.99, 18.886], [6.004, 3.702, 24.134], [-0.194, 0.131, 20.486], [8.6, 8.958, 23.047], [2.232, 7.206, 22.751], [7.498, 9.112, 19.4], [0.989, 0.707, 15.247], [5.902, 2.037, 17.701], [0.055, 8.934, 13.046], [9.744, 2.093, 13.551], [6.887, 3.633, 19.573], [7.66, 3.7, 14.134], [10.052, 9.45, 16.414], [4.782, 8.678, 16.984], [8.166, 7.53, 16.179], [-0.134, 3.251, 20.547], [1.5, 7.146, 14.82], [3.096, 9.939, 13.832], [9.581, 4.313, 12.363], [1.979, 5.053, 17.175], [2.207, 2.487, 12.42], [4.117, 2.511, 16.947], [4.827, -0.012, 15.663], [3.602, 7.202, 18.788], [0.167, 1.44, 17.257], [6.063, 5.669, 20.608], [0.685, 5.313, 15.536], [0.928, 1.996, 20.765], [7.017, 5.506, 15.125], [5.26, 7.143, 15.925], [8.348, 9.124, 16.214], [1.348, 9.154, 14.818], [2.514, 8.86, 16.849], [1.543, 0.59, 10.416], [4.005, 4.059, 18.712], [5.645, 9.535, 13.28]]}, "run_times": ["melt and quench of 2 cells with the learned potential PET-MAD, 64 runs (172 atoms): 1,989 to 6,439 s each on 4 vCPUs (AMD EPYC, Intel Xeon).", "r²SCAN relaxation, 128 runs (172 atoms): 423 to 2,079 s each on 16 vCPUs (AMD EPYC, Intel Xeon).", "HSE06 single point, 4 runs (172 atoms): 623 to 1,666 s each on 16 vCPUs (AMD EPYC, Intel Xeon)."]}